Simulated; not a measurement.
{"formula": "Rh2ZnSn4", "space_group": "R-3m", "property": "electric field gradients and quadrupole couplings", "method": {"name": "r²SCAN", "program": "dft", "known_error": "In our tests on 74 crystals, 83 quadrupole couplings of various elements lay typically 10% from the measured ones, and within 25% four times in five, though small ones can be far off."}, "notes": ["The gradients are for atoms at rest. Vzz is the tensor's principal value of largest size. A coupling is the size of eQVzz/h, for the isotope's tabulated quadrupole moment Q (Stone, IAEA, INDC(NDS)-0833, 2021). A site's number counts its element's sites in the structure's order.", "Spin–orbit coupling is left out, which can move the gradients at and beside Sn. In our tests it moved some heavy elements' by next to nothing, and Bi's in Bi₂Se₃ by over half.", "The remaining notes are on the crystal's structure and ground state.", "r²SCAN puts grey tin, the reference for Sn, about 0.1 eV per atom too far below white tin, the metal (against the real difference in Mehl et al., arXiv:2010.07168). So a metal's formation energy can be about 0.1 eV too high for each Sn atom, as our fit to measured intermetallics also finds, with a wide scatter. That changes its energy above the hull only where elemental Sn is a competing phase."], "caution": "Some of these results are doubtful; see the notes after them.", "structure": {"cell": {"a": 4.337, "c": 26.846}, "sites": [["Rh", "6c", 0, 0, 0.0955], ["Zn", "3a", 0, 0, 0], ["Sn", "6c", 0, 0, 0.2], ["Sn", "6c", 0, 0, 0.3895]], "relaxed_in": "r²SCAN", "starting_structure": "a calculated one from the Alexandria database"}, "values": {"sites": {"Rh": {"Vzz_1e21_V_per_m2": -0.86, "asymmetry": 0.0}, "Zn": {"Vzz_1e21_V_per_m2": -9.16, "asymmetry": 0.0, "Vzz_axis": "along c (towards a neighbouring Rh)", "isotope": "67Zn", "quadrupole_coupling_size_MHz": 27.0, "highest_NQR_line_MHz": 8.1}, "Sn1": {"Vzz_1e21_V_per_m2": 1.71, "asymmetry": 0.0}, "Sn2": {"Vzz_1e21_V_per_m2": 14.6, "asymmetry": 0.0}}}, "ground_state": {"method": "r²SCAN", "program": "dft", "energy_above_hull_meV_per_atom": 41, "magnetic_order": "none"}, "notes_on_the_results": {"notes": ["At Rh, Sn1 and Sn2, a coarser mesh of k-points may change the gradient by up to a quarter, or by 0.04 × 10²¹ V/m² where it is small."]}, "run_times": {"this_property": ["r²SCAN single point with electric field gradients (7 atoms, 3,200 k-points): 8 s on 16 vCPUs (AMD EPYC).", "r²SCAN single point with electric field gradients (7 atoms, 1,350 k-points): 19 s on 4 vCPUs (AMD EPYC).", "Together these used 3.4 vCPU-minutes."]}}